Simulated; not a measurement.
{"formula": "TlPHS3", "space_group": "C2/m", "property": "band gap", "method": {"name": "HSE06, without phonons or spin–orbit coupling, but for the values that name the coupling", "program": "dft", "known_error": "In our tests on 150 semiconductors to which it gave 1 to 4 eV, HSE06 missed the measured gap by 0.3 eV on average, and was up to about 1 eV too narrow in ionic ones."}, "notes": ["HSE06's band edges were sought on its k-mesh, at points where the ground state's bands lie at or near their edges, and where its own levels pointed to a narrower gap. So a place that symmetry doesn't fix is usually taken from those bands, and is only rough.", "The change that spin–orbit coupling makes to the gap is from HSE06 made self-consistent with it.", "Coordinates of k are in the reciprocal axes of the conventional cell."], "values": {"band_gap_eV": 3.04, "gap_type": "indirect", "valence_top_at": "near k = (0, 0.25, 0.5)", "conduction_bottom_at": "Γ", "least_direct_gap_eV": 3.25, "least_direct_gap_at": "Γ", "band_gap_with_spin_orbit_eV": 3.02, "least_direct_gap_with_spin_orbit_eV": 3.23}, "structure": {"cell": {"a": 12.066, "b": 7.003, "c": 6.613, "beta": 105.9}, "sites": [["Tl", "4i", 0.2075, 0, 0.7043], ["P", "4i", 0.4722, 0, 0.3224], ["H", "4g", 0, 0.2699, 0], ["S", "4i", 0.3016, 0, 0.2188], ["S", "8j", 0.0512, 0.2578, 0.2563]], "relaxed_in": "r²SCAN", "starting_structure": "a calculated one from the Alexandria database"}, "ground_state": {"method": "r²SCAN", "program": "dft", "energy_above_hull_meV_per_atom": 9, "band_gap_eV": 2.45, "band_gap_with_spin_orbit_eV": 2.44, "magnetic_order": "none"}, "run_times": {"this_property": ["HSE06 single point with band energies, 2 runs (12 atoms): 5 s (18 k-points, bands at 1 k-point) and 7 s (48 k-points, bands at 4 k-points) on 16 vCPUs (AMD EPYC).", "HSE06+SOC single point with band energies (12 atoms, 18 k-points, bands at 1 k-point): 45 s on 16 vCPUs (Intel Xeon).", "Together these used 15 vCPU-minutes."]}}